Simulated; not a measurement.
{"formula": "RbMnInCl4", "space_group": "P2_1/m", "property": "magnetic ground state among collinear orders", "method": {"name": "r²SCAN+U+rVV10 (U = 1.7 eV on Mn)", "program": "dft", "known_error": "On oxides and halides with a U in our tests, it told rightly whether a magnet has a net moment or is an antiferromagnet in 158 of 184, missed measured ordered moments by 0.3 μB on average, and gave an order to 10 of 11 that really have none. Its competing phases and elements may have used any of our builds. Put on one zero, their energies agreed within 0.13 meV per atom in nine of ten, but about one magnetic run in fifty ended in another state."}, "notes": ["The moments are spins alone, and a site's is that within a sphere whose radius is about 0.4 of its atom's shortest bond.", "A label such as Cl1 counts that element's sites, in the structure's order.", "In our tests on five chlorides and bromides, the gap in r²SCAN with a U was up to 1.5 eV too narrow."], "caution": "Some of these results are doubtful; see the notes after them.", "values": {"magnetic_order": "antiferromagnetic", "kind_of_order_is_decided_in_this_method": true, "net_moment_μB_per_formula_unit": 0.0, "site_moments_μB": {"Mn": [4.29, -4.29], "Cl1": [0.03, -0.03], "Cl2": [0.04, -0.04], "Cl3": [0.04, -0.04]}, "list_of_orders": [{"order": "spins opposed in all of the Mn–Mn pairs at 5.54 Å, none at 6.28 Å and none at 6.46 Å", "energy_meV_per_magnetic_atom": -0.8}, {"order": "spins opposed in half of the Mn–Mn pairs at 5.54 Å, half at 6.28 Å and none at 6.46 Å", "energy_meV_per_magnetic_atom": -0.8}, {"order": "the ground state's order (spins opposed in all of the Mn–Mn pairs at 5.54 Å, all at 6.28 Å and none at 6.46 Å)", "energy_meV_per_magnetic_atom": -0.8}, {"order": "spins opposed in half of the Mn–Mn pairs at 5.54 Å, half at 6.28 Å and all at 6.46 Å", "energy_meV_per_magnetic_atom": -0.8}, {"order": "parallel spins", "energy_meV_per_magnetic_atom": 0}]}, "structure": {"cell": {"a": 6.463, "b": 7.086, "c": 9.871, "beta": 114.56}, "sites": [["Rb", "2e", 0.1416, 0.25, 0.4087], ["Mn", "2e", 0.7165, 0.25, 0.7881], ["In", "2e", 0.3719, 0.25, 1.0275], ["Cl", "2e", 0.9325, 0.25, 0.0512], ["Cl", "2e", 0.9648, 0.25, 0.6714], ["Cl", "4f", 0.5219, 0.0159, 0.2961]], "relaxed_in": "r²SCAN+U+rVV10 (U = 1.7 eV on Mn)", "starting_structure": "a calculated one from the Alexandria database"}, "ground_state": {"method": "r²SCAN+U+rVV10", "program": "dft", "energy_above_hull_meV_per_atom": 61}, "notes_on_the_results": {"notes": ["By their coarse meshes of k-points, the list's energies can be several meV off.", "The lowest orders that were compared lie within 1 meV per magnetic atom of each other, so in this method the crystal would order only below about 10 K, if at all, unless other pairs of spins couple more strongly.", "The crystal's relaxation moved far from the starting structure.", "Spins are opposed in all of the Mn–Mn pairs at 5.54 Å and in all at 6.28 Å. The spins form alternating (001) layers, 3.8 to 5.2 Å apart.", "This is the lowest state found from 15 collinear starts. The list's distances and energies, per Mn, are from rougher runs with fewer k-points, on the structure relaxed from parallel spins. With the full k-points, and relaxed only where that promised a gain, this state lies 0.8 meV per Mn below parallel spins. Relaxing this order promised next to no gain, so its structure is the one to which the parallel start relaxed. The order that is lowest in the list has no final run to set against this one, so the pattern of the opposed spins is in doubt. The list leaves out further states, from −0.5 up."]}}